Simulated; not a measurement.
{"material": "amorphous SiO₂/largely crystalline HfO₂ with an oxide layer of 50% La and 50% Na, at 10.9×10¹⁴ cations/cm²", "family": "thinner and thicker dipole layers between amorphous silica and largely crystalline hafnia", "design": {"dopant": "Na", "codopant": "La", "share": 50, "cations": 12}, "added_cations_1e14_per_cm2": {"La": 5.44, "Na": 5.44}, "method": "Learned potentials made this structure. NEP89 quenched the two films, and PET-MAD relaxed them, and then, with every mass set to 25 u, melted the middle of the stack at 5000 K, held it at 3200 K for 4.5 ps, cooled it to 1400 K in 9 ps and then to 100 K, and relaxed it. r²SCAN at 500 eV (PAW, Γ point, dipole correction) then relaxed it for up to 12 steps, towards 0.12 eV/Å. Atoms tagged 0 stayed where the potentials put them, and those tagged 2 moved as one body. The undoped stacks' and crystalline oxides' values were calculated beforehand in the DFT code, with the same PAW files. A threshold shift is the vacuum step of a blank, which is the same stack with a layer of HfO₂, less this stack's. The blank's layer has as many cations as this one. What HSE06 adds to the blank is taken from a blank with eight. No cell was tested for whether bonds still join the silica to the hafnia.", "check_against_measurements": "At this dose the method failed its check. With La, Al and Y, mean shifts from the blank were 0.37 V off, where predicting no shift gives 0.29, though the three came out in the measured order. From the stack with no layer, which wasn't the check's zero, they were 0.20 V off. The measured values were interpolated or scaled from other doses, and the other elements and quantities are unchecked at this one. Measured with La alone, in other stacks: −55 mV for each 10¹⁴/cm² (Suarez-Segovia et al., IEEE Electron Device Letters), and −0.35 V from a cap of unknown dose (Sato et al., VLSI Symposium 2008). No measured shift was compared for Na.", "limits": "There is no silicon channel, gate metal or fixed charge, and the layer was put at the interface by hand. The potentials have no explicit long-range electrostatics. PET-MAD's energies favour large dipoles more than r²SCAN's do, so it probably exaggerates differences between layers. The slab's free faces can set its gap. The melt's height is fixed by an assumed volume for each oxide, which the added thickness mostly repeats.", "note": "This is one small glass. Its step scatters from glass to glass by 0.6 to 1.2 V, depending on the layer, so only the mean of many is a prediction. A state's shares are as the DFT code divides it among the atoms, and another division would give other shares.", "zero_of_the_shifts": "The blank only adds HfO₂ to HfO₂, which should shift nothing, yet its vacuum step lies 0.41 ± 0.05 V from that of the stack with no layer, for an unknown cause. So the zero of these shifts is unsure by about that much, and those from the blank were mostly more negative than the measured ones.", "threshold_shift_of_all_cells_V": {"mean": -1.613, "standard_error": 0.081, "cells": 126, "mean_from_the_stack_with_no_layer": -1.198}, "r2SCAN": {"vacuum_step_hafnia_less_silica_eV": -0.927, "slab_gap_eV": 4.085, "highest_filled_state_shares": {"Si": 0.04, "O": 0.95, "Hf": 0.0, "Na": 0.0, "La": 0.01}, "lowest_empty_state_shares": {"Si": 0.0, "O": 0.4, "Hf": 0.6, "Na": 0.0, "La": 0.0}, "threshold_shift_V": -0.834, "largest_force_left_eV_per_angstrom": 0.333, "dopants": {"La": {"effective_coordination_number": 5.33, "oxygen_bond_angstrom": 2.425, "share_of_its_oxygens_on_Si": 0.81, "share_of_its_oxygens_on_Hf": 0.41}, "Na": {"effective_coordination_number": 4.09, "oxygen_bond_angstrom": 2.366, "share_of_its_oxygens_on_Si": 0.52, "share_of_its_oxygens_on_Hf": 0.56}}, "Si_O_Si_bridges": 35, "oxygens_on_one_Si": 25, "O_O_bonds": 0}, "structure_from_the_learned_potentials": {"cell_angstrom": [10.5, 10.5, 30.0], "elements": "Si O O Si O O O O O O O O O O Si O O O O Si O Si O Si O O O Si O O Si O Si Si O O O O O Si O O Si Si Si Si Si O O O O O O Si Si O O O Si Si Si Si O O O O O O Si Si O O O O Hf O O Hf Hf O O Hf O O O O O Hf Hf O O Hf Hf O O Hf O O O O O Hf O O O Hf Hf Hf O O Hf O O O Hf O O O O O O O O Hf O Hf Hf Hf Hf O O O O O O O O Hf Hf Hf Hf O O O O Na O O La O La O La O Na Na O La Na O O Na O O O La La Na", "tags": "100111110011010010000000101011011001100100010100000110010011110011111001221221222221111112221121211121212221121212221122112211212111221212221111111111111111111111111111", "positions_angstrom": [[4.706, 4.404, 11.922], [6.033, 1.217, 6.363], [3.886, 8.082, 8.679], [4.069, 3.144, 15.927], [2.421, 1.764, 10.026], [8.738, 4.329, 12.134], [10.464, 0.841, 9.293], [3.241, 4.623, 11.318], [4.447, 2.524, 8.089], [1.002, 2.716, 5.326], [4.31, 1.959, 14.814], [6.765, 1.345, 14.114], [8.086, 0.843, 8.048], [1.566, 7.791, 9.85], [3.244, 1.565, 8.619], [6.092, 9.52, 7.895], [4.899, 5.693, 12.862], [9.304, 9.105, 8.097], [6.905, 5.936, 6.091], [1.547, 9.244, 5.93], [5.449, 5.414, 8.342], [9.769, 4.477, 8.558], [0.288, 3.91, 7.458], [2.596, 6.413, 6.053], [1.384, 10.451, 15.71], [10.462, 9.365, 5.65], [8.722, 9.712, 10.423], [6.982, 0.121, 7.065], [5.152, 4.369, 15.968], [2.586, 3.741, 15.815], [2.14, 1.703, 5.941], [0.249, 2.892, 10.956], [6.337, 5.515, 9.672], [4.805, 9.402, 8.866], [7.857, 9.764, 5.997], [8.744, 3.558, 9.462], [1.976, 6.938, 14.435], [8.753, 5.523, 7.868], [1.642, 5.239, 5.455], [5.314, 1.711, 13.532], [5.622, 3.816, 6.19], [9.032, 7.354, 6.034], [8.516, 5.862, 6.304], [5.181, 8.076, 16.599], [4.952, 2.414, 6.539], [0.847, 1.376, 10.597], [9.152, 8.893, 6.462], [4.192, 6.049, 6.033], [2.104, 0.169, 5.389], [2.278, 7.878, 5.348], [9.487, 4.816, 5.443], [5.828, 4.438, 10.685], [8.601, 6.708, 13.266], [5.515, 5.344, 6.706], [2.284, 7.912, 8.43], [5.323, 9.665, 10.359], [2.138, 6.531, 7.608], [2.01, 1.713, 7.577], [9.106, 10.467, 9.06], [8.763, 5.091, 13.586], [9.106, 3.157, 11.038], [10.31, 10.285, 15.69], [3.814, 0.082, 8.457], [1.738, 9.137, 7.533], [0.068, 5.382, 9.617], [6.733, 9.219, 12.591], [5.13, 3.031, 12.634], [4.713, 0.47, 12.658], [5.28, 9.585, 11.983], [0.465, 4.179, 5.868], [3.65, 2.209, 5.591], [4.218, 8.442, 12.376], [7.328, 10.013, 24.608], [2.08, 3.002, 24.625], [7.638, 8.372, 20.564], [2.081, 10.006, 24.613], [4.524, 6.499, 24.674], [2.205, 7.993, 20.534], [5.953, 3.002, 23.134], [9.768, 3.006, 24.671], [7.328, 3.009, 24.601], [0.708, 10.007, 23.141], [9.77, 6.509, 24.665], [6.468, 6.994, 16.435], [0.023, 6.746, 16.515], [6.326, 10.058, 21.026], [0.697, 6.482, 21.022], [4.892, 2.741, 19.202], [10.161, 6.547, 18.426], [2.08, 6.509, 24.624], [4.524, 2.997, 24.669], [0.71, 3.008, 23.15], [7.375, 4.668, 20.248], [4.044, 7.279, 17.431], [10.093, 4.756, 22.856], [5.245, 9.923, 19.203], [2.116, 8.254, 22.662], [5.376, 9.649, 17.162], [9.271, 8.02, 19.504], [8.836, 10.379, 20.232], [7.365, 8.256, 22.656], [10.494, 7.151, 14.313], [10.091, 8.258, 22.85], [5.978, 4.488, 18.749], [2.12, 4.759, 22.668], [8.623, 8.257, 24.238], [3.372, 1.249, 24.247], [7.612, 1.398, 20.596], [6.761, 6.501, 20.94], [7.366, 4.764, 22.652], [2.048, 1.422, 20.485], [4.523, 9.999, 24.672], [8.455, 5.43, 18.595], [9.769, 10.007, 24.664], [8.619, 1.257, 24.235], [7.363, 1.257, 22.65], [3.18, 3.328, 19.998], [1.141, 9.981, 20.92], [10.092, 1.26, 22.851], [4.837, 1.25, 22.85], [0.951, 1.089, 18.863], [4.316, 2.347, 17.326], [4.842, 4.753, 22.859], [3.372, 8.249, 24.247], [3.85, 0.948, 19.64], [6.947, 4.874, 16.705], [8.62, 4.756, 24.239], [10.401, 9.832, 19.064], [5.954, 10.003, 23.139], [9.804, 9.026, 14.731], [8.608, 3.057, 20.243], [1.156, 8.198, 18.779], [2.116, 1.262, 22.662], [4.84, 8.25, 22.856], [4.711, 8.318, 15.079], [7.33, 6.508, 24.618], [1.01, 5.073, 18.644], [0.711, 6.507, 23.147], [5.959, 6.503, 23.144], [3.375, 4.75, 24.252], [1.851, 4.82, 20.503], [3.845, 8.837, 19.983], [0.426, 7.504, 12.366], [0.888, 3.0, 21.051], [7.6, 4.872, 14.715], [10.022, 3.104, 18.484], [6.5, 8.37, 19.046], [6.441, 1.244, 18.926], [2.426, 6.005, 16.471], [9.589, 10.134, 17.208], [6.257, 7.19, 13.836], [6.093, 3.011, 20.958], [8.798, 0.082, 12.721], [9.462, 1.044, 15.047], [3.029, 9.691, 14.259], [0.763, 2.839, 14.544], [8.335, 1.849, 11.463], [9.661, 7.396, 10.451], [5.034, 6.667, 19.346], [0.663, 0.466, 11.876], [3.202, 6.244, 20.4], [2.704, 0.667, 17.268], [7.821, 3.124, 16.96], [10.245, 5.02, 14.23], [7.296, 6.655, 10.036], [7.394, 1.079, 16.351], [2.632, 6.866, 12.045], [1.928, 4.165, 9.697]]}, "structure_after_r2SCAN": {"cell_angstrom": [10.5, 10.5, 30.0], "elements": "Si O O Si O O O O O O O O O O Si O O O O Si O Si O Si O O O Si O O Si O Si Si O O O O O Si O O Si Si Si Si Si O O O O O O Si Si O O O Si Si Si Si O O O O O O Si Si O O O O Hf O O Hf Hf O O Hf O O O O O Hf Hf O O Hf Hf O O Hf O O O O O Hf O O O Hf Hf Hf O O Hf O O O Hf O O O O O O O O Hf O Hf Hf Hf Hf O O O O O O O O Hf Hf Hf Hf O O O O Na O O La O La O La O Na Na O La Na O O Na O O O La La Na", "tags": "100111110011010010000000101011011001100100010100000110010011110011111001221221222221111112221121211121212221121212221122112211212111221212221111111111111111111111111111", "positions_angstrom": [[4.648, 4.243, 11.746], [6.033, 1.217, 6.363], [3.886, 8.082, 8.679], [4.17, 3.326, 15.632], [2.424, 1.738, 10.02], [8.726, 4.286, 11.977], [10.483, 0.814, 9.263], [3.349, 4.564, 10.89], [4.447, 2.524, 8.089], [1.002, 2.716, 5.326], [4.374, 2.211, 14.459], [6.75, 1.276, 13.82], [8.086, 0.843, 8.048], [1.548, 7.796, 9.824], [3.244, 1.565, 8.619], [6.092, 9.52, 7.895], [4.546, 5.236, 13.011], [9.304, 9.105, 8.097], [6.905, 5.936, 6.091], [1.547, 9.244, 5.93], [5.449, 5.414, 8.342], [9.769, 4.477, 8.558], [0.288, 3.91, 7.458], [2.596, 6.413, 6.053], [1.46, 10.417, 15.484], [10.462, 9.365, 5.65], [8.706, 9.695, 10.382], [6.982, 0.121, 7.065], [5.207, 4.581, 15.785], [2.673, 3.895, 15.574], [2.14, 1.703, 5.941], [0.26, 2.859, 10.908], [6.301, 5.721, 9.654], [4.805, 9.402, 8.866], [7.857, 9.764, 5.997], [8.762, 3.5, 9.373], [1.967, 7.043, 14.176], [8.753, 5.523, 7.868], [1.642, 5.239, 5.455], [5.286, 1.614, 13.24], [5.622, 3.816, 6.19], [9.032, 7.354, 6.034], [8.516, 5.862, 6.304], [5.358, 8.012, 16.366], [4.952, 2.414, 6.539], [0.862, 1.343, 10.577], [9.152, 8.893, 6.462], [4.192, 6.049, 6.033], [2.104, 0.169, 5.389], [2.278, 7.878, 5.348], [9.487, 4.816, 5.443], [5.972, 4.776, 10.849], [8.573, 6.652, 13.126], [5.515, 5.344, 6.706], [2.284, 7.912, 8.43], [5.344, 9.664, 10.349], [2.138, 6.531, 7.608], [2.01, 1.713, 7.577], [9.107, 10.479, 9.044], [8.8, 5.043, 13.413], [9.117, 3.09, 10.936], [10.384, 10.29, 15.462], [3.814, 0.082, 8.457], [1.738, 9.137, 7.533], [0.086, 5.352, 9.617], [6.701, 9.034, 12.59], [5.115, 2.711, 12.041], [4.61, 0.213, 12.699], [5.266, 9.39, 11.949], [0.465, 4.179, 5.868], [3.65, 2.209, 5.591], [4.282, 8.124, 12.164], [7.526, 9.908, 24.252], [2.278, 2.897, 24.27], [7.81, 8.303, 20.206], [2.278, 9.902, 24.258], [4.721, 6.394, 24.319], [2.405, 7.893, 20.181], [6.15, 2.897, 22.778], [9.965, 2.901, 24.316], [7.525, 2.904, 24.246], [0.905, 9.902, 22.786], [9.967, 6.404, 24.31], [6.662, 6.999, 16.135], [0.133, 6.732, 16.26], [6.483, 9.974, 20.661], [0.877, 6.372, 20.676], [5.062, 2.642, 18.859], [10.345, 6.442, 18.146], [2.278, 6.404, 24.268], [4.722, 2.892, 24.314], [0.907, 2.904, 22.795], [7.549, 4.566, 19.936], [4.284, 7.372, 17.395], [10.291, 4.652, 22.5], [5.379, 9.806, 18.847], [2.314, 8.15, 22.306], [5.589, 9.621, 16.75], [9.461, 7.931, 19.2], [9.005, 10.275, 19.921], [7.562, 8.152, 22.301], [10.476, 7.138, 14.149], [10.289, 8.153, 22.494], [6.11, 4.437, 18.485], [2.317, 4.654, 22.313], [8.82, 8.152, 23.883], [3.57, 1.145, 23.891], [7.777, 1.296, 20.241], [6.952, 6.412, 20.615], [7.564, 4.66, 22.297], [2.23, 1.32, 20.127], [4.721, 9.894, 24.316], [8.588, 5.361, 18.272], [9.967, 9.902, 24.309], [8.817, 1.152, 23.88], [7.561, 1.153, 22.294], [3.395, 3.196, 19.756], [1.304, 9.882, 20.579], [10.29, 1.155, 22.496], [5.034, 1.145, 22.495], [1.112, 1.01, 18.534], [4.475, 2.434, 16.97], [5.039, 4.648, 22.504], [3.57, 8.144, 23.892], [3.976, 0.85, 19.143], [7.086, 4.87, 16.526], [8.817, 4.652, 23.883], [10.578, 9.737, 18.753], [6.152, 9.898, 22.784], [9.835, 9.034, 14.53], [8.772, 2.949, 19.881], [1.35, 8.104, 18.433], [2.314, 1.157, 22.306], [5.038, 8.146, 22.501], [4.572, 7.932, 14.94], [7.527, 6.403, 24.262], [1.163, 4.946, 18.328], [0.908, 6.403, 22.792], [6.156, 6.398, 22.789], [3.573, 4.645, 23.896], [2.038, 4.702, 20.145], [4.047, 8.826, 19.858], [0.368, 7.463, 12.197], [1.068, 2.891, 20.701], [7.63, 4.771, 14.511], [10.197, 2.992, 18.101], [6.683, 8.29, 18.684], [6.578, 1.13, 18.58], [2.719, 6.206, 16.14], [9.671, 10.122, 16.969], [6.14, 6.848, 13.6], [6.277, 2.898, 20.618], [8.75, 0.014, 12.624], [9.552, 1.064, 14.831], [2.922, 9.411, 14.021], [0.852, 2.874, 14.341], [8.347, 1.776, 11.313], [9.626, 7.407, 10.323], [5.25, 6.565, 19.134], [0.678, 0.431, 11.848], [3.37, 6.144, 20.034], [2.851, 0.782, 16.894], [7.849, 3.074, 16.715], [10.29, 4.987, 14.025], [7.236, 6.911, 9.857], [7.44, 1.022, 16.08], [2.523, 6.663, 11.838], [1.913, 4.094, 9.403]]}, "run_times": ["melt and quench of 2 cells with the learned potential PET-MAD, 64 runs (168 atoms): 3,001 to 10,819 s each on 4 vCPUs (AMD EPYC, Intel Xeon).", "r²SCAN relaxation, 126 runs (168 atoms): 140 to 1,086 s each on 16 vCPUs (AMD EPYC, Intel Xeon).", "HSE06 single point, 4 runs (168 atoms): 629 to 934 s each on 16 vCPUs (AMD EPYC, Intel Xeon)."]}